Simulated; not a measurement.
{"formula": "NaMn2Cr3S8", "space_group": "R3m", "property": "orbital make-up of the electronic states", "method": {"name": "r²SCAN, with Löwdin's projections of the states", "program": "our DFT code", "known_error": "In our tests on 61 crystals, our DFT code and VASP agreed within 0.05 eV on a centre and 1 point on a share nine times in ten, but another choice of orbitals often changes a share by 10 to 60% of itself, and typically moves a centre by 0.1 eV, or by 0.3 for an early metal's d and 0.7 for a metal's p."}, "notes": ["Our DFT code projects the states on free atoms' orbitals, made orthogonal by Löwdin's method, and our own script averages over energy, so counts and shares are approximate.", "A shell's centre is the mean energy of the middle 80% of its filled states, over all its element's atoms, and its marks are the means around their 10% and 90% points. Its count includes its share of the bonds, so a formally empty shell has one too.", "Energies are from the valence-band top, and states are counted down to −12 eV, or −17 for Cr 3d and S 3p. A shell may have gaps between its marks, so its centre is a mean and needn't be a level. Weight in a distant band can pull a mark far out, and the centre too.", "The shares of the highest filled and the lowest empty state are means over any states that are degenerate with them. Those within 0.3 eV can differ, since a flatter band nearby can outweigh that state.", "The rest of the states lies in shells that aren't named, such as most elements' outer s, or in no orbital, as between the atoms. Most metals' empty p shells aren't projected on, so their neighbours' counts and shares take in part of that weight.", "The remaining notes are on the crystal's structure and ground state.", "r²SCAN can choose the wrong magnetic order, or give one to a crystal that really has none."], "caution": "The crystal's structure or ground state is in some doubt; see the notes after the results.", "structure": {"cell": {"a": 7.228, "c": 17.616}, "sites": [["Na", "3a", 0, 0, 0], ["Mn", "3a", 0, 0, 0.2514], ["Mn", "3a", 0, 0, 0.6256], ["Cr", "9b", 0.1693, 0.8307, 0.4574], ["S", "3a", 0, 0, 0.3863], ["S", "3a", 0, 0, 0.858], ["S", "9b", 0.142, 0.858, 0.7118], ["S", "9b", 0.1822, 0.8178, 0.2049]], "relaxed_in": "r²SCAN", "starting_structure": "a calculated one from the Alexandria database"}, "values": {"filled_shells": {"Mn 3d": {"electrons_per_atom": 5.2, "centre_eV": -3.17, "lower_mark_eV": -4.8, "upper_mark_eV": -1.3}, "Cr 3d": {"electrons_per_atom": 4.7, "centre_eV": -2.17, "lower_mark_eV": -5.3, "upper_mark_eV": -0.8}, "S 3p": {"electrons_per_atom": 4.8, "centre_eV": -3.03, "lower_mark_eV": -5.0, "upper_mark_eV": -1.0}}, "shares_within_0.3_eV_of_the_valence_band_top_percent": {"S 3p": 77, "Mn 3d": 18, "Cr 3d": 3, "the rest": 3}, "shares_within_0.3_eV_of_the_conduction_band_bottom_percent": {"S 3p": 51, "Mn 3d": 33, "Cr 3d": 6, "the rest": 10}, "shares_of_the_highest_filled_state_percent": {"S 3p": 81, "Mn 3d": 16, "the rest": 2}, "shares_of_the_lowest_empty_state_percent": {"S 3p": 46, "Mn 3d": 34, "Cr 3d": 8, "the rest": 13}, "other_spins_edge_below_the_valence_band_top_eV": 0.41, "other_spins_edge_above_the_conduction_band_bottom_eV": 0.9, "top_and_bottom_have_opposite_spins": true}, "ground_state": {"method": "r²SCAN", "program": "our DFT code", "energy_above_hull_meV_per_atom": 56, "magnetic_order": "ferrimagnetic", "kind_of_order_is_decided_in_this_method": false}, "notes_on_the_results": {"notes": ["The remaining notes are on the crystal's structure and ground state.", "Calculated moments can open a gap as narrow as this crystal's in one that is really a metal, as r²SCAN's do in TaSe₂, though a real gap may also be wider."]}, "run_times": {"this_property": ["Our DFT code, r²SCAN single point with density of states (14 atoms, 5×5×5 k-mesh, 10×10×10 k-mesh for the density of states, spin-polarised): 1.9 min on 16 vCPUs (Intel Xeon)."]}}